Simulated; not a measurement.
{"property": "XPS core-level shifts at a defect", "host": "SiGe, ordered as zinc blende (the real alloy is random)", "formula": "SiGe", "space_group": "F-43m", "defect": "Ir on a site of Si", "symbol": "Ir_Si(-1)", "charge": -1, "series": ["Core-level shifts of the host's atoms around a guest on a site of Si in SiGe, ordered as zinc blende (the real alloy is random)"], "method": "Every value is calculated by DFT, and not measured, in the plane-wave PAW program VASP 6.6.1. The cell has 216 sites, on a lattice from r²SCAN in our DFT code, with one mean-value k-point, a cutoff of 410 eV, a finer grid for the density than usual and the PAW files Ge_GW, Ir and Si_GW. The Ge that gets a hole has Ge_d_GW instead, whose d shell is in the valence, both with the hole and without, but not in the relaxation or the table of atoms. The start is the lowest state of this charge in an earlier search of many sites, shapes and spins, in r²SCAN and HSE06. Its relaxation is in the meta-GGA r²SCAN, as a closed shell. That state's bonds, charges and core levels are used to choose at most three atoms, within 5.5 Å of the defect. On that structure, r²SCAN, the screened hybrid HSE06 and the GGA PBEsol give each one's binding energy as the difference of two total energies (ΔSCF), without and with a whole core hole. Its electron leaves the cell, the valence electrons relax, and the atoms and the other core electrons are held. The hole has no spin, and there is no spin–orbit coupling. Such an energy holds a constant of the PAW file, so only its shift is given, from a reference in the same supercell. Our own code aligns each cell with the perfect one by its far atoms' core levels, and takes out the potential of a charged defect's images, as Kumagai and Oba's point charges (Phys. Rev. B 89, 195205) in the crystal's calculated static permittivity. Bader charges are from critic2, with the smooth valence density summed in the whole density's basins, so they can differ from all-electron ones. The warm-ups start from neutral atoms' density, which in a charged cell draws a harmless warning from VASP's mixer (BRMIX).", "definitions": "A positive shift is to a higher binding energy. It's that between two peaks of one sample, with one Fermi level, in the limit of few defects. A defect that moves the Fermi level also moves all the peaks together, which isn't counted. A charged defect's own potential is counted, with no screening by free carriers or by a nearby defect of the other sign. The initial-state part is from the Kohn–Sham core level in the ground state, and the screening part is the rest, which is negative where the electrons screen the hole better than at the reference. The final state is the one that an SCF with a closed shell reached, and there are no satellites, widths or intensities. Few atoms lie beside a dilute defect, so a shift doesn't show that its peak could be seen. A small v is a vacancy.", "lab_check": "This method missed its lab check, whose mark was a mean miss of 25%. On 36 shifts of a host's atom with one or two known bonds changed, r²SCAN's mean miss was 0.63 eV, or 56% of the measured shifts' mean size (59% in HSE06 and 52% in PBEsol). Of the 34 that were measured at 0.3 eV or more, it gave 33 the right sign and 1 almost no shift, but it gave the smaller shift of Si–H in silicon the wrong sign. All are lines of O, C, Si, Ge or As, so no metal's line was checked, and none was measured at a lone defect in a bulk crystal. They are of the same bond at a surface, at an interface or in a film, where its strain, screening and charge differ. Our shift was too large in 13 of the 14 where our defect was charged (mostly O–H), and too small in 15 of the 22 where it was neutral. On 6 shifts between two forms of a guest, mostly in heavily doped or implanted samples, r²SCAN's mean miss was 2.55 eV (89%), with every sign right. Most of that miss is from two shifts in SiO₂ between forms of opposite charge, which it made about 2.5 times too large.", "known_error": "In our tests in r²SCAN, a cell about twice as large moved 35 shifts at 16 charged defects by a mean 0.02 eV (1.5% of their mean size) and at most 0.08, and 12 shifts at 6 neutral ones by a mean 0.04 eV (6%) and at most 0.15, at a deep defect in silicon. A cutoff of 600 eV with harder PAW files for the light elements moved 20 shifts by a mean 0.01 eV (0.7%). Like atoms' core levels in the perfect cells differ by up to 0.04 eV, and mostly by under 0.01, so a shift of under 0.1 eV means little. Searching 47 defects again, with three times the random moves, found a state that was over 0.1 eV lower at 5 of their 154 stable charges (3%), all in oxides.", "notes": ["In the search for starts, the same atoms had a lower state as another defect, so this one is metastable.", "In the search for starts, another spin was too close to this closed shell to tell which is lower.", "Ir's own line isn't given, as this defect is the reference for Ir's other forms in this crystal.", "With one k-point, atoms that should be alike beside a deep defect in silicon can differ in their places and shifts, and the most shifted of them is the one given. This host's narrow gap probably gives it the same error.", "In our tests on a few gas molecules, the frozen core of this PAW file for Si made Si 2p shifts about 10% larger than all-electron ΔSCF's in PySCF with bonds to F or Cl, and about 20% with bonds to O."], "run_times": ["r²SCAN relaxation in VASP, with core levels and a triplet's single point (216 atoms): 1,238 s on 16 vCPUs (AMD EPYC).", "r²SCAN relaxation of the perfect cell in VASP, with core levels (216 atoms): 697 s on 16 vCPUs (AMD EPYC).", "r²SCAN single point in VASP, and its Bader charges in critic2, 2 runs (216 atoms): 859 to 870 s each on 16 vCPUs (AMD EPYC).", "r²SCAN single points without a core hole and with each, in VASP, from a semilocal warm-up, 4 runs (216 atoms): 925 to 1,350 s each on 16 vCPUs (AMD EPYC, Intel Xeon).", "HSE06 single point without a core hole, in VASP, from a semilocal warm-up, 4 runs (216 atoms): 1,612 to 2,576 s each on 16 vCPUs (AMD EPYC, Intel Xeon).", "HSE06 single point with a core hole, in VASP, from a semilocal warm-up, 4 runs (216 atoms): 1,538 to 2,617 s each on 16 vCPUs (AMD EPYC).", "PBEsol single points without a core hole and with each, in VASP, from a semilocal warm-up, 4 runs (216 atoms): 280 to 624 s each on 16 vCPUs (AMD EPYC, Intel Xeon).", "PBEsol single point without a core hole, in VASP, from a semilocal warm-up (216 atoms): 227 s on 16 vCPUs (Intel Xeon)."]}